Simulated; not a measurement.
{"formula": "Sc6InAl", "space_group": "P4/mmm", "property": "plasma frequency and Fermi velocity", "method": {"name": "r²SCAN", "program": "The DFT code and BoltzTraP2 26.3.1", "known_error": "In our tests on 28 metals, its plasma frequencies missed the measured ones by 13% in the median and were mostly too high, most of all in the magnets Fe and FeSn, at 1.7 and 2.6 times the measured."}, "notes": ["BoltzTraP2 interpolated the bands from 288 irreducible k-points. The sums over the Fermi surface are at 300 K, without spin–orbit coupling. The plasma frequency is Drude's, unscreened. All electrons are taken to have one mean free path λ, which isn't calculated. Correlations that make electrons heavier are left out.", "These are the figures of the magnetic order that is given, and can change much with that order.", "The remaining notes are on the crystal's structure and ground state.", "r²SCAN can give a metal moments that are too large, or that the real one lacks, and can choose the wrong order."], "values": {"plasma_frequency_eV": 2.68, "rms_fermi_velocity_1e5_m_per_s": 3.12, "resistivity_times_mean_free_path_1e-16_ohm_m2": 23.0, "lowest_plasma_frequency_eV": 2.67, "highest_plasma_frequency_eV": 2.69, "resistivity_times_mean_free_path_along_best_axis_1e-16_ohm_m2": 22.6, "resistivity_times_mean_free_path_along_worst_axis_1e-16_ohm_m2": 23.9, "spin_polarisation_of_current_percent": 23}, "structure": {"cell": {"a": 4.484, "c": 8.966}, "sites": [["Sc", "1a", 0, 0, 0], ["Sc", "1b", 0, 0, 0.5], ["Sc", "4i", 0, 0.5, 0.255], ["In", "1c", 0.5, 0.5, 0], ["Al", "1d", 0.5, 0.5, 0.5]], "relaxed_in": "r²SCAN", "starting_structure": "a calculated one from the Alexandria database"}, "ground_state": {"method": "r²SCAN", "program": "dft", "energy_above_hull_meV_per_atom": 27, "magnetic_order": "ferromagnetic"}, "notes_on_the_results": {"notes": ["The plasma frequency is 2.69 eV in the ab plane and 2.67 along c, with a root mean square of 2.68.", "The resistivity times λ is 22.6 × 10⁻¹⁶ Ω m² in the ab plane and 23.9 along c, with a harmonic mean of 23.0.", "The mean plasma frequency is 2.10 eV for the majority spin and 1.67 eV for the minority spin, which add in squares. In these sums the two spins have 0.53 and 0.11 states per eV and atom, with root-mean-square velocities of 2.69 and 4.58 × 10⁵ m/s. With one relaxation time, the current's spin polarisation is 23%, in favour of the majority spin."]}, "run_times": {"this_property": ["r²SCAN single point with band energies, 5 runs (8 atoms, 512 k-points, spin-polarised): from 15 s (bands at 126 k-points) to 23 s (bands at 320 k-points) on 16 vCPUs (AMD EPYC), summing to 94 s.", "BoltzTraP2, band interpolation and Boltzmann transport, 3 runs (8 atoms): from 4 s (15 bands, 56 irreducible k-points) to 5 s (16 bands, 288 irreducible k-points) on 4 vCPUs (AMD EPYC), summing to 13 s.", "Together these used 26 vCPU-minutes."]}}